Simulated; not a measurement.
{"formula": "Ba2NiFe10Sn2O22", "space_group": "P-3m1", "property": "magnetic ground state among collinear orders", "method": {"name": "r²SCAN+U (U = 2.4 eV on Ni and 2.5 eV on Fe)", "program": "dft", "known_error": "On oxides and halides with a U in our tests, it told rightly whether a magnet has a net moment or is an antiferromagnet in 158 of 184, missed measured ordered moments by 0.3 μB on average, and gave an order to 10 of 11 that really have none. Its competing phases and elements may have used any of our builds. Put on one zero, their energies agreed within 0.13 meV per atom in nine of ten, but about one magnetic run in fifty ended in another state."}, "notes": ["The moments are spins alone, and a site's is that within a sphere whose radius is about 0.4 of its atom's shortest bond.", "A label such as Fe1 counts that element's sites, in the structure's order.", "The values with spin–orbit coupling rest on a further run, with no atom moved and the spins started along c. All the others leave it out.", "In our tests on oxides, the gap in r²SCAN with a U missed measured ones by 0.5 eV on average, and was about as often too wide as too narrow."], "caution": "Some of these results are doubtful; see the notes after them.", "values": {"magnetic_order": "ferrimagnetic", "kind_of_order_is_decided_in_this_method": false, "net_moment_μB_per_formula_unit": 12.0, "magnetisation_T": 0.32, "site_moments_μB": {"Ni": 1.64, "Fe1": -3.73, "Fe2": -3.74, "Fe3": 3.95, "O1": 0.17, "O2": 0.14, "O3": 0.06, "O4": -0.16, "O5": 0.24}, "with_spin_orbit": {"sizes_of_spin_moments_μB": {"Ni": 1.63, "Fe": {"from": 3.73, "to": 3.95}, "O": {"from": 0.06, "to": 0.24}}, "net_spin_moment_μB_per_formula_unit": 11.99}, "without_it_on_the_same_k_points": {"sizes_of_spin_moments_μB": {"Ni": 1.64, "Fe": {"from": 3.73, "to": 3.95}, "O": {"from": 0.06, "to": 0.24}}, "net_spin_moment_μB_per_formula_unit": 12.0}, "list_of_orders": [{"order": "spins opposed in none of the Fe3–Fe3 pairs at 2.93 Å, all of the Fe1–Fe3 pairs at 3.43 Å and all of the Fe1–Fe1 pairs at 3.53 Å", "energy_meV_per_magnetic_atom": -141}, {"order": "the ground state's order (spins opposed in none of the Fe3–Fe3 pairs at 2.93 Å, all of the Fe1–Fe3 pairs at 3.43 Å and none of the Fe1–Fe1 pairs at 3.53 Å)", "energy_meV_per_magnetic_atom": -140}, {"order": "spins opposed in none of the Fe3–Fe3 pairs at 2.93 Å, half of the Fe1–Fe3 pairs at 3.43 Å and all of the Fe1–Fe1 pairs at 3.53 Å", "energy_meV_per_magnetic_atom": -129}, {"order": "Fe opposed to Ni", "energy_meV_per_magnetic_atom": -21}, {"order": "parallel spins", "energy_meV_per_magnetic_atom": 0}]}, "structure": {"cell": {"a": 5.937, "c": 14.319}, "sites": [["Ba", "2d", "1/3", "2/3", 0.425], ["Ni", "1a", 0, 0, 0], ["Fe", "2c", 0, 0, 0.3751], ["Fe", "2d", "1/3", "2/3", 0.9534], ["Fe", "6i", 0.169, 0.831, 0.1704], ["Sn", "2d", "1/3", "2/3", 0.6802], ["O", "2c", 0, 0, 0.2408], ["O", "2d", "1/3", "2/3", 0.0879], ["O", "6i", 0.1584, 0.8416, 0.913], ["O", "6i", 0.1748, 0.8252, 0.5915], ["O", "6i", 0.4944, 0.5056, 0.2438]], "relaxed_in": "r²SCAN+U (U = 2.4 eV on Ni and 2.5 eV on Fe)", "starting_structure": "a calculated one from the Open Quantum Materials Database"}, "ground_state": {"method": "r²SCAN+U", "program": "dft", "energy_above_hull_meV_per_atom": 0}, "notes_on_the_results": {"notes": ["By their coarse meshes of k-points, the list's energies can be several meV off.", "The magnetic order is undecided, since the lowest states are too close to rank with confidence. One of them has opposed spins and no net moment, and the values are for another. Spins are parallel out to 3.01 Å, and opposed in all of the Fe1–Fe3 pairs at 3.41 Å and in all of the Fe2–Fe3 pairs at 3.46 Å.", "No state is clearly lower than this one, of those found from 78 collinear starts. The list's distances and energies, per Ni or Fe atom, are from rougher runs with fewer k-points, on the structure relaxed from parallel spins. With the two compared states relaxed and with the full k-points, this state lies 145 meV per Ni or Fe atom below parallel spins. The list leaves out further states, from −121 up."]}}